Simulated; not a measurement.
{"formula": "CuScTe2", "space_group": "P-42_1m", "property": "spin–orbit splittings at the band edges", "method": {"name": "r²SCAN with spin–orbit coupling", "program": "dft", "known_error": "In our tests on 11 semiconductors with no atom heavier than tellurium, r²SCAN's split-off energies were typically 5% under the measured ones (in Carrier and Wei, arXiv:cond-mat/0403409), while its gaps are usually too narrow, and its spin splittings have had only one test against measurement (Sakano et al., arXiv:1205.3005)."}, "notes": ["The bands, and so the gap, were made self-consistent with spin–orbit coupling, with no atom moved.", "Coordinates of k are in the reciprocal axes of the conventional cell.", "The remaining notes are on the crystal's structure and ground state.", "r²SCAN+rVV10 puts Cu's and Ag's filled d levels too high, so such a compound's gap is typically 0.6 to 1.1 eV too narrow, and can close.", "With spin–orbit coupling a gap in r²SCAN+rVV10 is usually too narrow, so it needn't be nearer the real one than the gap without."], "caution": "Some of these results are doubtful; see the notes after them.", "structure": {"cell": {"a": 6.595, "c": 4.549}, "sites": [["Cu", "2a", 0, 0, 0], ["Sc", "2c", 0, 0.5, 0.2041], ["Te", "4e", 0.2003, 0.7003, 0.7227]], "relaxed_in": "r²SCAN+rVV10", "starting_structure": "a calculated one from the Alexandria database"}, "values": {"r²SCAN_gap_without_the_coupling_eV": 0.53, "r²SCAN_gap_with_the_coupling_eV": 0.32, "valence_top_at": "Γ", "conduction_bottom_at": "near k = (0, 0, 0.06)", "valence_spin_splitting_meV": 0, "valence_spin_splitting_coefficient_α_eV_Å": 0.09, "conduction_spin_splitting_meV": 0}, "ground_state": {"method": "r²SCAN+rVV10", "program": "dft", "energy_above_hull_meV_per_atom": 57, "magnetic_order": "none"}, "notes_on_the_results": {"notes": ["r²SCAN's gap with the coupling, 0.32 eV, is well under HSE06's with spin–orbit coupling, 0.69, which can make the spin splittings many times too large.", "Without the coupling, the valence edge at Γ has three levels within 325 meV. With it, the second pair of levels there lies 261 meV lower than the first, and the third 537 meV lower. The closest fit to one threefold level has a split-off energy of 325 meV, with the reverse of the coupling's sign in p orbitals. That doesn't count as a value, since levels so far apart may be unrelated, and fit by chance.", "Without the coupling, the conduction edge isn't a threefold level that lies clear of the other bands, so it gets no split-off energy.", "Spins at the valence edge: the band's two branches lie within 1 meV of each other. Near Γ they part by 2αk, with a linear coefficient α of 0.09 eV Å across [0 0 1] and next to nothing along it. The two branches carry next to no spin.", "Spins at the conduction edge: the band's two branches lie within 1 meV of each other. The edge lies 0.086 Å⁻¹ from Γ, where time reversal makes them meet, and 92 meV lower than the band there. That is more than the splitting, so the edge has been moved by something else, and no linear coefficient describes it. Close to Γ the band's branches part by 2αk, with α of 0.32 eV Å across [0 0 1] and next to nothing along it, which doesn't count as the edge's.", "The remaining notes are on the crystal's structure and ground state.", "Another structure of this formula, one built by analogy with a form of AgScS₂, in space group R3m, lies 49 meV per atom below the crystal."]}, "run_times": {"this_property": ["r²SCAN single point, 2 runs (8 atoms): 13 s (48 k-points) and 32 s (180 k-points) on 4 vCPUs (Intel Xeon).", "r²SCAN single point with band energies, 4 runs (8 atoms, 175 k-points): from 12 s (bands at 10 k-points) to 26 s (bands at 11 k-points) on 4 vCPUs (Intel Xeon), summing to 80 s.", "r²SCAN+SOC single point with band energies (8 atoms, 72 k-points, with a search for the band edges over many further k-points): 36 s on 16 vCPUs (Intel Xeon).", "Together these used 18 vCPU-minutes."]}}